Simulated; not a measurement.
{"formula": "ZnS2O6F2", "space_group": "P-3", "property": "large polarons", "method": {"name": "r²SCAN+rVV10, by Fröhlich's model and Feynman's solution of it, from the band masses, the Born charges and the vibrations at Γ, with the response to a field in r²SCAN", "program": "dft", "known_error": "In our tests on six simple semiconductors and halides, the electrons' coupling lay within 20% of the value that follows from measurements in five (listed by Devreese, arXiv:cond-mat/0004497) and was half of it in CuCl (whose measured phonon we took from memory), and holes, edges of d or f bands and compounds of Pb, Bi or Po weren't tested."}, "notes": ["Masses are in electron masses, at the polar phonons' energy from each band edge, and α is the Fröhlich coupling. The model leaves out short-range forces, which can trap a carrier whatever its α.", "The remaining notes are on the crystal's structure and ground state.", "The gap in r²SCAN+rVV10 is typically 20 to 30% too narrow, by our tests."], "values": {"electron_frohlich_coupling": 2.96, "electron_polaron_binding_meV": 159, "electron_polaron_mass_m_e": 1.2, "hole_frohlich_coupling": 8.95, "hole_polaron_binding_meV": null, "hole_polaron_mass_m_e": null, "mean_longitudinal_polar_phonon_meV": 51}, "structure": {"cell": {"a": 4.936, "c": 6.68}, "sites": [["Zn", "1a", 0, 0, 0], ["S", "2d", "1/3", "2/3", 0.2323], ["O", "6g", 0.0656, 0.3668, 0.1819], ["F", "2d", "1/3", "2/3", 0.4653]], "relaxed_in": "r²SCAN+rVV10", "starting_structure": "a calculated one from the Alexandria database"}, "ground_state": {"method": "r²SCAN+rVV10", "program": "dft", "energy_above_hull_meV_per_atom": 0, "magnetic_order": "none"}, "notes_on_the_results": {"notes": ["ε∞ is 2.33 and ε₀ is 4.66, and 1/ε∞ − 1/ε₀, as a mean over directions, is 0.212. The longitudinal polar modes that screen most lie between 21 and 165 meV. One mean stands for them only roughly.", "Electrons, at Γ: the conductivity mass is 0.63, and α uses ⟨√m⟩² = 0.63. Summed over the polar modes, α is 2.96, and with a mean phonon of 51 meV the length √(ħ/2mω) is 10.9 Å. The polaron is bound by 159 meV, and its mass is 1.2.", "Holes, at M: the conductivity mass is 3.3, and α uses ⟨√m⟩² = 6.1. Summed over the polar modes, α is 8.95, and with a mean phonon of 53 meV the length √(ħ/2mω) is 3.4 Å. The polaron is bound by 602 meV, and its mass is 2400. With the band's anisotropy, the coupling is taken to add to the polaron's mass as α = 14.68 would in a round band. By direction and band, the masses run from about 1.3 to 77 or more, so one mass stands for them only roughly. The polaron's binding and mass count as no value, since so strongly coupled a carrier may well trap itself and hop, which a large polaron's model doesn't describe."]}, "run_times": {"this_property": ["r²SCAN+rVV10 finite-difference Γ-point phonons with their ground state (11 atoms, 81 k-points): 27 s on 16 vCPUs (AMD EPYC).", "r²SCAN DFPT permittivity and Born charges with their ground state (11 atoms, 81 k-points, further k-points of its own for the field's response): 7 s on 16 vCPUs (AMD EPYC).", "r²SCAN+rVV10 single point with band energies, 3 runs (11 atoms, 81 k-points): from 6 s (bands at 15 k-points) to 10 s (bands at 77 k-points) on 4 vCPUs (AMD EPYC), summing to 22 s.", "r²SCAN+rVV10 single point with band energies (11 atoms, 81 k-points, bands at 189 k-points): 5 s on 16 vCPUs (AMD EPYC).", "Together these used 12 vCPU-minutes."]}}